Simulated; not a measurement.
{"title": "Selective deposition: binding and first reactions of InMe₃ [trimethylindium] on amorphous Al₂O₃ with 7.2 OH per nm²", "notation": "A star marks what is bound to the surface. Me is methyl.", "series": [{"series": "Selective deposition: InMe₃ [trimethylindium] on each surface", "what_changes": "the surface"}, {"series": "Selective deposition: each precursor on amorphous Al₂O₃ with 7.2 OH per nm²", "what_changes": "the precursor"}], "method": {"slab": "The slab was cut from a glass that the learned potential PET-MAD-S 1.6 quenched from the melt, and that r²SCAN+rVV10 relaxed to zero stress. Its lower part is held, and carries three split water molecules. That potential placed the water, and annealed the slab, and r²SCAN+rVV10 then chose among several forms. For this record DFT relaxed all but the 52 held atoms of the slab's 111 (Al₃₆H₁₄O₆₁), in a periodic cell of 10.36 by 10.70 Å at 90° (1.11 nm²) that is 32.5 Å high.", "dft": "Plane-wave PAW DFT, with a cutoff of 540 eV (around which the plane waves fade out), the Γ point alone, Gaussian smearing of 0.01 eV and a dipole correction. Each gas is one molecule in a box, at the same cutoff. Structures were converged on r²SCAN+rVV10's own forces, to 0.03 eV/Å unless a doubt says otherwise, by our optimiser, in which a learned potential only chooses the next point. Each energy is then a single point with a search for lower electronic states, magnetic ones included. The values in HSE06-D3(BJ), optB88-vdW, rev-vdW-DF2 and ωB97M-V are such single points on r²SCAN+rVV10's structures, and not those methods' own minima or saddles.", "search_for_poses": "Poses of the whole molecule were proposed by the learned potential PET-MAD-S 1.6.0 and another learned potential, from 240 starts and by brief heating. DFT relaxed 6 of the lowest. The bound state is the lowest that stayed whole, of those and of the reactions' own starts, and a lower one may exist.", "search_for_reactions": "The sorts of reaction were chosen by rule, from the molecule's groups and the face's sites. Each was searched with the potential PET-MAD (PET-MAD-S 1.6, learned from r²SCAN without spin), with D3(BJ) added, from many docked starts at a few sites of each kind and from the lowest poses, by climbing from half-made bonds and by driving them. A second search with a learned potential proposed further paths. DFT followed the likeliest paths of the likeliest sorts, going by their tops and by how firmly their products are held. A product is its own path's, and a lower one may lie at another site. A saddle has a negative curvature in DFT, and was followed down on both sides. No barrier was searched for between the gas, the bound state and a path's own start. A lower path, or another reaction altogether, may exist.", "warnings": "The optimiser's points go through the program's interface for dynamics, which can warn of a trajectory's energy whenever the search jumps to an unrelated structure. A real change of electronic state at a given structure shows against its single point, and is then listed as a doubt.", "states": "All of these are r²SCAN+rVV10's, unless a key names another method. An atom's number is its place in the cell, and a bonded neighbour is any atom within about 1.3 times the sum of the covalent radii, which at a saddle can be a mere contact. Energies count from the surface before the step, with any arriving gas far away. An imaginary wavenumber is from DFT's curvature along a direction that the optimiser's model gave, so its size is a lower limit. A slab's gap and edges are those of the whole thin slab at its k-points, surface states and underside included, so they aren't the material's own. Where a molecule has no bound empty level, its LUMO is a state of its box. The dipole is the whole cell's, and is positive where its positive end is on top. Lists of vibrations hold the other atoms still, and so can give a smaller imaginary one. Positions are those of the molecule and the atoms that hold it, with the vacuum along +z."}, "known_errors": ["This method's transition states missed our check against measurements: r²SCAN+rVV10 put 18 of 19, mostly of small molecules on silicon and metals, lower against the gas than experiments do, and was off by 0.38 eV on average (76% of their mean size, or 3.7 decades in a rate at 250 °C), and rev-vdW-DF2 by 0.30 eV (59%). A second check judged r²SCAN+rVV10's mean errors by pass marks that we fixed beforehand. Its measurements are mostly of small molecules, and its desorptions mostly of weakly bound ones, near 200 K. The 55 free-energy barriers to desorption from metals were 22% off, mostly too high, which passes, but is no better than guessing one value for all (rev-vdW-DF2 was 30% off, mostly too low, and misses). Without Au and Ag r²SCAN+rVV10's error is 32%, which would miss. The 31 on bare oxides and graphite were 18% off, which passes (rev-vdW-DF2 was 29% off, and misses). The 20 prefactors of desorption were 1.5 decades off, mostly too high, which only just passes, but is no better than guessing one value for all. The 16 free-energy barriers to a first reaction on metals were 26% off, mostly too low, which misses (rev-vdW-DF2 was 26% off, mostly too low, and misses). The 14 free-energy barriers to a layer's decomposition on metals were 51% off, mostly too high, which misses, and is no better than guessing one value for all (rev-vdW-DF2 was 50% off, and misses). The worst was four times too high, in a perfect layer that left its fragments no free site, and 3 more layers gave no value. The 10 chances that a precursor reacts at a collision were 4.2 decades off, too high in 8, which misses, and is no better than guessing one value for all (rev-vdW-DF2 was 4.0 decades off, too high in 8, and misses). About half of those references are our estimates from the dose that saturates a face, whereas the calculation is for its best site. The 12 chances that H₂ or CH₄ reacts at a collision with a metal were 1.6 decades off, too high in 12, which passes (rev-vdW-DF2 was 1.0 decades off, too high in 10, and passes). The 43 full layers' densities were 27% off, which misses. On metals the outcome was right for 42 of 43 molecules that react on heating, and 18 of 27 that leave whole, which misses. Another 5 of its slowest cases hadn't ended. No rate was checked for a precursor of Mo, Ru or Hf, on a native oxide, or for any precursor on a layer.", "In r²SCAN+rVV10, 39 bound states moved by 0.02 eV on average (1% of the binding), and by 0.2 eV at most. The tops of 34 fastest reactions moved by 0.11 eV (11% of the barrier): four were lower by 0.1 to 0.5 eV, and three were higher, the worst by 0.8 and 1.2 eV. Once a slower reaction's top fell by 0.5 eV, which made it the fastest. Both searches share their potentials and their rules for sites, so they can miss the same path.", "Outside the rates, energies are electronic ones, extrapolated to no smearing, with no zero-point, thermal or entropy terms and no spin–orbit coupling. They hold for this slab and coverage, and the slab's size wasn't varied for this case.", "The face is one ideal slab, without steps, defects or impurities other than any that its description names, and it carries one such molecule in each cell.", "These are calculated steps on ideal slabs, and no forecast of whether or where a film grows, even where the methods agree. A rule that we built on such steps called 22 of 50 published cases of selective deposition rightly (44%), where always saying “no selectivity” gets 25.", "The Al₂O₃ slab isn't in its lowest form. The values here count from the slab as it was prepared, unless they say otherwise."], "doubts": ["This is one patch of 1.1 nm² of one glass, whose sites differ from each other and from other patches'.", "Some of these results are doubtful; see the notes after them."], "binding": {"value": {"quantity": "adsorption energy, which is negative where it binds. With its sign turned it's the barrier to desorption, if none lies in the way of adsorption", "eV": {"r²SCAN+rVV10": -1.33, "HSE06-D3(BJ)": -1.37, "optB88-vdW": -1.24, "rev-vdW-DF2": -1.04, "ωB97M-V": -1.36}, "agreement": "The slab's 5 methods with dispersion agree on the sign, and span 0.33 eV, or 25% of r²SCAN+rVV10's value."}, "relaxed_poses_above_the_lowest_in_r²SCAN+rVV10_eV": "0.00 (it reacted), 0.00 (it reacted), 0.04, 0.04, 0.07, 0.25. These are the relaxations' own energies, before any search for a lower magnetic state.", "held_by": "1 bond between its In and the face's O", "shortest_distances_Å": {"its In to the face's O": 2.29}, "states": {"the surface alone": {"bonded_neighbours_Å": {"O106": "H107 0.96, Al75 1.71", "H107": "O106 0.96"}, "bader_charges_e": {"O106": -1.44, "H107": 0.57}, "gap_eV": {"r²SCAN+rVV10": 4.59, "HSE06-D3(BJ)": 5.68}, "band_edges_from_the_vacuum_eV": {"r²SCAN+rVV10": {"highest_filled": -6.72, "lowest_empty": -2.14}, "HSE06-D3(BJ)": {"highest_filled": -7.6, "lowest_empty": -1.92}}, "dipole_e_Å": -0.24}, "the free molecule": {"bonded_neighbours_Å": {"In112": "C113 2.17, C117 2.17, C121 2.17"}, "bader_charges_e": {"In112": 1.23}, "homo_lumo_gap_eV": {"r²SCAN+rVV10": 4.75, "HSE06-D3(BJ)": 5.39}}, "the bound molecule": {"bonded_neighbours_Å": {"O106": "H107 0.96, Al75 1.77, In112 2.29", "H107": "O106 0.96", "In112": "C117 2.18, C113 2.19, C121 2.19, O106 2.29"}, "bader_charges_e": {"O106": -1.4, "H107": 0.58, "In112": 1.34, "sum over the atoms from the gas": -0.04}, "gap_eV": {"r²SCAN+rVV10": 3.26, "HSE06-D3(BJ)": 4.0}, "dipole_e_Å": -0.49}}, "vibrations": {"method": "r²SCAN+rVV10, harmonic, with imaginary wavenumbers written as negative", "moving_atoms": "C3H11InO3", "zero_point_energy_less_the_reactants_eV": 0.08, "wavenumbers_per_cm": [3853, 3109, 3101, 3097, 3096, 3096, 3078, 3011, 3002, 2991, 2762, 1465, 1461, 1458, 1456, 1454, 1452, 1345, 1172, 1142, 1137, 920, 904, 732, 711, 702, 699, 667, 648, 621, 619, 586, 499, 486, 482, 466, 454, 401, 298, 274, 272, 187, 170, 167, 157, 138, 131, 95, 83, 70, 67, 65, 47, 34]}, "positions_Å": "Al75 -1.17 2.50 15.74; O106 -0.31 2.51 17.28; H107 -0.84 2.30 18.05; In112 1.72 3.00 18.24; C113 1.96 5.12 17.75; H114 1.15 5.42 17.08; H115 2.92 5.30 17.25; H116 1.91 5.73 18.65; C117 0.99 2.46 20.22; H118 0.11 3.05 20.50; H119 1.75 2.64 20.99; H120 0.72 1.40 20.27; C121 2.88 1.51 17.13; H122 3.05 0.60 17.72; H123 2.29 1.22 16.25; H124 3.84 1.91 16.80"}, "reactions": [{"sort": "exchange of its Me with the face's O–H", "equation": "O–H* + InMe₃ → O–InMe₂* + CH₄", "reacting_bonds": {"where_the_path's_search_began": "at an OH bonded to two Al, with that group's own hydrogen, from a start that also touches an OH bonded to one Al", "bonds_to_form": ["H111–C113", "In112–O85"], "bonds_to_break": ["O85–H111", "In112–C113"], "pairs_that_the_search_drew_together": ["In112–O109"]}, "outcome": "One saddle was found on the path.", "values": [{"quantity": "barrier, from the bound molecule to the highest saddle", "eV": {"r²SCAN+rVV10": 0.39, "HSE06-D3(BJ)": 0.54, "optB88-vdW": 0.36, "rev-vdW-DF2": 0.35, "ωB97M-V": 0.58}, "agreement": "The slab's 5 methods with dispersion span 0.23 eV, or 59% of r²SCAN+rVV10's value."}, {"quantity": "energy of the highest saddle, from the reactants apart", "eV": {"r²SCAN+rVV10": -0.94, "HSE06-D3(BJ)": -0.83, "optB88-vdW": -0.88, "rev-vdW-DF2": -0.69, "ωB97M-V": -0.77}, "agreement": "The slab's 5 methods with dispersion agree on the sign, and span 0.25 eV, or 27% of r²SCAN+rVV10's value."}, {"quantity": "reaction energy with all the products on the surface, from the reactants apart", "eV": {"r²SCAN+rVV10": -2.61, "HSE06-D3(BJ)": -2.56, "optB88-vdW": -2.59, "rev-vdW-DF2": -2.3, "ωB97M-V": -2.56}, "agreement": "The slab's 5 methods with dispersion agree on the sign, and span 0.31 eV, or 12% of r²SCAN+rVV10's value."}, {"quantity": "reaction energy with the by-product in the gas, from the reactants apart", "eV": {"r²SCAN+rVV10": -2.37, "HSE06-D3(BJ)": -2.3, "optB88-vdW": -2.31, "rev-vdW-DF2": -2.1, "ωB97M-V": -2.31}, "agreement": "The slab's 5 methods with dispersion agree on the sign, and span 0.27 eV, or 11% of r²SCAN+rVV10's value."}, {"quantity": "desorption energy of the by-product, which includes the surface's relaxation afterwards, with no barrier searched for", "eV": {"r²SCAN+rVV10": 0.24, "HSE06-D3(BJ)": 0.26, "optB88-vdW": 0.28, "rev-vdW-DF2": 0.21, "ωB97M-V": 0.25}, "agreement": "The slab's 5 methods with dispersion agree on the sign, and span 0.07 eV, or 29% of r²SCAN+rVV10's value."}], "states": [{"state": "the path's start", "is": "a minimum", "energy_eV": -1.23, "lengths_Å": {"H111–C113": 2.07, "In112–O85": 3.42, "O85–H111": 0.98, "In112–C113": 2.21, "In112–O109": 2.27}, "bonded_neighbours_Å": {"O85": "H111 0.98, Al83 1.93, Al73 1.93", "O109": "H110 0.96, Al73 1.82, In112 2.27", "H111": "O85 0.98", "In112": "C117 2.17, C121 2.19, C113 2.21, O109 2.27", "C113": "H116 1.09, H114 1.10, H115 1.10, In112 2.21"}, "bader_charges_e": {"O85": -1.5, "O109": -1.38, "H111": 0.6, "In112": 1.33, "C113": -0.46, "sum over the atoms from the gas": -0.02}, "gap_eV": {"r²SCAN+rVV10": 3.5, "HSE06-D3(BJ)": 4.24}, "dipole_e_Å": -0.37}, {"state": "the saddle", "is": "a saddle", "energy_eV": -0.94, "lengths_Å": {"H111–C113": 1.44, "In112–O85": 3.16, "O85–H111": 1.21, "In112–C113": 2.35, "In112–O109": 2.18}, "angles_deg": {"O85–H111–C113": 163, "In112–C113–H111": 71, "H111–O85–In112": 38, "C113–In112–O85": 54}, "imaginary_wavenumber_per_cm": 1012, "bonded_neighbours_Å": {"O85": "H111 1.21, Al83 1.80, Al73 1.85", "O109": "H110 0.96, Al73 1.86, In112 2.18", "H111": "O85 1.21", "In112": "C117 2.16, C121 2.16, C113 2.35, O109 2.18", "C113": "H114 1.09, H115 1.09, H116 1.10, In112 2.35"}, "bader_charges_e": {"O85": -1.57, "O109": -1.36, "H111": 0.47, "In112": 1.4, "C113": -0.49}, "gap_eV": {"r²SCAN+rVV10": 4.37, "HSE06-D3(BJ)": 5.18}, "dipole_e_Å": 0.1, "other_bonds_since_the_reactants": "O74–Al83 parted"}, {"state": "the path's end", "is": "a minimum", "energy_eV": -2.61, "lengths_Å": {"H111–C113": 1.09, "In112–O85": 2.22, "O85–H111": 5.23, "In112–C113": 5.42, "In112–O109": 2.17}, "bonded_neighbours_Å": {"O85": "Al83 1.78, Al73 1.86, In112 2.22", "O109": "H110 0.96, Al73 1.87, In112 2.17", "H111": "C113 1.09", "In112": "C121 2.14, C117 2.15, O109 2.17, O85 2.22", "C113": "H114 1.09, H116 1.09, H111 1.09, H115 1.09"}, "bader_charges_e": {"O85": -1.62, "O109": -1.37, "H111": 0.0, "In112": 1.45, "C113": -0.02}, "gap_eV": {"r²SCAN+rVV10": 4.49, "HSE06-D3(BJ)": 5.49}, "dipole_e_Å": 0.16, "other_bonds_since_the_reactants": "O74–Al83 parted"}, {"state": "the surface after the step", "is": "a minimum", "lengths_Å": {"In112–O85": 2.22, "In112–O109": 2.17}, "bonded_neighbours_Å": {"O85": "Al83 1.78, Al73 1.86, In112 2.22", "O109": "H110 0.96, Al73 1.87, In112 2.17", "In112": "C121 2.14, C117 2.14, O109 2.17, O85 2.22"}, "bader_charges_e": {"O85": -1.62, "O109": -1.37, "In112": 1.45}, "gap_eV": {"r²SCAN+rVV10": 4.49, "HSE06-D3(BJ)": 5.48}, "band_edges_from_the_vacuum_eV": {"r²SCAN+rVV10": {"highest_filled": -6.13, "lowest_empty": -1.64}, "HSE06-D3(BJ)": {"highest_filled": -6.89, "lowest_empty": -1.41}}, "dipole_e_Å": 0.16, "other_bonds_since_the_reactants": "O74–Al83 parted"}, {"state": "the leaving gas", "is": "a molecule of CH₄", "lengths_Å": {"H111–C113": 1.09}, "bonded_neighbours_Å": {"H111": "C113 1.09", "C113": "H116 1.09, H115 1.09, H114 1.09, H111 1.09"}, "bader_charges_e": {"H111": -0.01, "C113": 0.02}, "homo_lumo_gap_eV": {"r²SCAN+rVV10": 9.74, "HSE06-D3(BJ)": 10.18}}], "vibrations_at_its_top": {"method": "r²SCAN+rVV10, harmonic, with imaginary wavenumbers written as negative", "moving_atoms": "C3H11InO", "zero_point_energy_less_the_reactants_eV": -0.05, "wavenumbers_per_cm": [3842, 3133, 3125, 3115, 3110, 3101, 3038, 3027, 3014, 2985, 1534, 1460, 1460, 1453, 1451, 1447, 1421, 1273, 1215, 1182, 1156, 946, 777, 761, 718, 687, 675, 605, 526, 523, 483, 427, 411, 394, 336, 203, 202, 146, 126, 119, 98, 91, 82, 56, 40, 33, 18, -981]}, "positions_Å": {"the saddle": "Al73 2.83 8.34 14.93; Al83 4.99 10.83 14.27; O85 3.54 10.05 14.99; O109 3.19 8.31 16.76; H110 3.03 7.45 17.16; H111 2.97 10.62 15.89; In112 3.19 10.00 18.13; C113 2.03 11.41 16.65; H114 1.13 11.07 16.13; H115 2.39 12.33 16.19; H116 1.63 11.76 17.61; C117 1.73 9.34 19.57; H118 2.18 8.75 20.37; H119 0.99 8.72 19.07; H120 1.23 10.20 20.02; C121 5.19 10.81 18.16; H122 5.65 10.81 19.15; H123 5.81 10.22 17.48; H124 5.10 11.84 17.80", "the surface after the step": "Al73 2.86 8.32 14.92; Al83 4.96 10.82 14.27; O85 3.54 10.05 15.01; O109 3.28 8.33 16.74; H110 3.07 7.57 17.28; In112 3.13 10.46 17.15; C117 1.01 10.48 17.50; H118 0.78 9.57 18.07; H119 0.49 10.47 16.54; H120 0.67 11.36 18.04; C121 4.90 11.36 17.94; H122 4.83 11.46 19.02; H123 5.77 10.74 17.69; H124 4.98 12.35 17.49"}}, {"sort": "a reaction in which its In–C bond parts", "equation": "InMe₃ → InC₂H₆* + CH₃*", "reacting_bonds": {"where_the_path's_search_began": "as in a pose that reacted while it was relaxed", "bonds_to_break": ["In112–C117"], "pairs_that_the_search_drew_together": ["C117–Al89", "In112–O106"]}, "outcome": "One saddle was found on the path. The product has a lower form, which a learned potential found and DFT relaxed, and the way to it wasn't calculated. The reaction energy is that form's.", "values": [{"quantity": "barrier, from the bound molecule to the highest saddle", "eV": {"r²SCAN+rVV10": 0.37, "HSE06-D3(BJ)": 0.44, "optB88-vdW": 0.36, "rev-vdW-DF2": 0.33, "ωB97M-V": 0.42}, "agreement": "The slab's 5 methods with dispersion span 0.11 eV, or 30% of r²SCAN+rVV10's value."}, {"quantity": "energy of the highest saddle, from the reactants apart", "eV": {"r²SCAN+rVV10": -0.96, "HSE06-D3(BJ)": -0.93, "optB88-vdW": -0.88, "rev-vdW-DF2": -0.71, "ωB97M-V": -0.93}, "agreement": "The slab's 5 methods with dispersion agree on the sign, and span 0.25 eV, or 26% of r²SCAN+rVV10's value."}, {"quantity": "reaction energy with all the products on the surface, from the reactants apart", "eV": {"r²SCAN+rVV10": -1.51, "HSE06-D3(BJ)": -1.42, "optB88-vdW": -1.44, "rev-vdW-DF2": -1.22, "ωB97M-V": -1.54}, "agreement": "The slab's 5 methods with dispersion agree on the sign, and span 0.32 eV, or 21% of r²SCAN+rVV10's value."}], "states": [{"state": "the saddle", "is": "a saddle", "energy_eV": -0.97, "lengths_Å": {"In112–C117": 2.27, "C117–Al89": 2.52, "In112–O106": 2.38}, "imaginary_wavenumber_per_cm": 73, "bonded_neighbours_Å": {"Al89": "O90 1.81, O71 1.85, O81 1.87, O78 1.95, O56 2.07, C117 2.52", "O106": "H107 0.96, Al75 1.76, In112 2.38", "In112": "C113 2.17, C121 2.17, C117 2.27, O106 2.38", "C117": "H120 1.09, H119 1.10, H118 1.10, In112 2.27, Al89 2.52"}, "bader_charges_e": {"Al89": 2.6, "O106": -1.4, "In112": 1.36, "C117": -0.48, "sum over the atoms from the gas": -0.04}, "gap_eV": {"r²SCAN+rVV10": 3.54, "HSE06-D3(BJ)": 4.29}, "dipole_e_Å": -0.37}, {"state": "the settled product", "bonded_neighbours_Å": {"Al89": "O81 1.90, O90 1.91, O71 1.95, O78 1.98, C117 1.98", "O106": "H107 0.96, Al75 1.78, In112 2.28", "In112": "C113 2.15, C121 2.16, O106 2.28, O90 2.36, O71 2.60", "C117": "H119 1.09, H118 1.09, H120 1.10, Al89 1.98"}, "bader_charges_e": {"Al89": 2.55, "O106": -1.4, "In112": 1.49, "C117": -0.66}, "gap_eV": {"r²SCAN+rVV10": 3.93, "HSE06-D3(BJ)": 4.72}, "dipole_e_Å": -0.14}]}, {"sort": "scission of its In–Me bond", "equation": "InMe₃ → InMe₂* + Me*", "reacting_bonds": {"where_the_path's_search_began": "with the molecule's In brought to an O atom bonded to three Al, and its C to an Al atom bonded to five O, across the bond between those", "bonds_to_form": ["In112–O90", "C117–Al89"], "bonds_to_break": ["In112–C117"], "bonds_free_to_break_or_stay": ["O90–Al89"]}, "outcome": "One saddle was found on the path. The product has a lower form, which a learned potential found and DFT relaxed, and the way to it wasn't calculated. The reaction energy is that form's.", "values": [{"quantity": "barrier, from the bound molecule to the highest saddle", "eV": {"r²SCAN+rVV10": 0.37, "HSE06-D3(BJ)": 0.44, "optB88-vdW": 0.36, "rev-vdW-DF2": 0.33, "ωB97M-V": 0.43}, "agreement": "The slab's 5 methods with dispersion span 0.11 eV, or 30% of r²SCAN+rVV10's value."}, {"quantity": "energy of the highest saddle, from the reactants apart", "eV": {"r²SCAN+rVV10": -0.96, "HSE06-D3(BJ)": -0.93, "optB88-vdW": -0.88, "rev-vdW-DF2": -0.71, "ωB97M-V": -0.93}, "agreement": "The slab's 5 methods with dispersion agree on the sign, and span 0.25 eV, or 26% of r²SCAN+rVV10's value."}, {"quantity": "reaction energy with all the products on the surface, from the reactants apart", "eV": {"r²SCAN+rVV10": -1.51, "HSE06-D3(BJ)": -1.42, "optB88-vdW": -1.44, "rev-vdW-DF2": -1.22, "ωB97M-V": -1.54}, "agreement": "The slab's 5 methods with dispersion agree on the sign, and span 0.32 eV, or 21% of r²SCAN+rVV10's value."}], "notes": ["Where two minima follow each other on the path, the saddle between them wasn't located. They can differ in conformation or in bonding.", "In the potential, 3 of the 29 paths that were found reached the product with no saddle."], "states": [{"state": "the saddle", "is": "a saddle", "energy_eV": -0.96, "lengths_Å": {"In112–O90": 3.1, "C117–Al89": 2.52, "In112–C117": 2.27, "O90–Al89": 1.81}, "angles_deg": {"C117–In112–O90": 70, "Al89–O90–In112": 88, "In112–C117–Al89": 95, "O90–Al89–C117": 92}, "imaginary_wavenumber_per_cm": 70, "bonded_neighbours_Å": {"Al89": "O90 1.81, O71 1.85, O81 1.87, O78 1.96, O56 2.07, C117 2.52", "O90": "Al75 1.77, Al89 1.81, Al54 1.85", "In112": "C113 2.17, C121 2.18, C117 2.27, O106 2.39", "C117": "H120 1.09, H119 1.10, H118 1.10, In112 2.27, Al89 2.52"}, "bader_charges_e": {"Al89": 2.6, "O90": -1.72, "In112": 1.36, "C117": -0.48, "sum over the atoms from the gas": -0.04}, "gap_eV": {"r²SCAN+rVV10": 3.56, "HSE06-D3(BJ)": 4.31}, "dipole_e_Å": -0.35, "other_bonds_since_the_reactants": "O106–In112 formed"}, {"state": "the settled product", "bonded_neighbours_Å": {"Al89": "O81 1.90, O90 1.91, O71 1.95, O78 1.98, C117 1.98", "O90": "Al75 1.86, Al89 1.91, Al54 2.00, In112 2.36", "In112": "C113 2.15, C121 2.16, O106 2.28, O90 2.36, O71 2.60", "C117": "H120 1.09, H119 1.09, H118 1.10, Al89 1.98"}, "bader_charges_e": {"Al89": 2.55, "O90": -1.65, "In112": 1.49, "C117": -0.66}, "gap_eV": {"r²SCAN+rVV10": 3.93, "HSE06-D3(BJ)": 4.72}, "dipole_e_Å": -0.14}]}], "rates": {"about": "Rates are by transition-state theory, from each named method's energies on r²SCAN+rVV10's structures, with a value for each temperature. The spread is the range of the methods' logarithms. rev-vdW-DF2 and optB88-vdW are close kin, so their agreement shows little. Gases are ideal, with their translation, rigid rotation, symmetry number and spin. Calculated vibrations are r²SCAN+rVV10's harmonic ones, of the whole molecule and of the surface's light atoms that it engages. A small imaginary one counts as real, and any under 50 cm⁻¹ is raised to that. Estimated vibrations come from a rule of ours, which turns a gas's rigid motions into soft vibrations and is fitted to calculated ones, so their prefactors are only typical ones. On 919 calculated states, most of them outside that fit, it misses the free energy's thermal part by 12% on average (about 13-fold in a rate at 280 °C), and by far more with bulky ligands, so it's shifted to match a like calculated state where there is one. Every site is taken to cover 0.2 nm², to match the calculated one, to ignore its neighbours and to trap each molecule that strikes it while it's empty. Desorption follows from that by detailed balance. “At once” marks a constant over kT/h, about 10¹³ s⁻¹, where this theory fails and no spread is given. A reaction's rate is how fast an unreacted site is converted for good, if that were its only reaction. A product can fall back until its by-product leaves, or until a further step uses it up, which is assumed to take a second. Only the time that a site spends unreacted is counted, so a rate can exceed that step's. The rate includes the wait for a molecule, so it can't exceed the collisions, and methods that all reach that limit may still differ on the barrier. Tunnelling, other conformers and a weakly bound molecule's free gliding are left out, so the spread isn't the whole error. These are single steps on an ideal face, and not rates of growth.", "celsius": [150, 250, 350, 450], "gas_pressure_Pa": 10, "log10_collisions_with_a_site_per_second": [4.3, 4.3, 4.2, 4.2], "the_whole_molecule": {"vibrations": "calculated", "entropy_of_adsorption_J_per_mol_K_at_250_C_and_1_bar": -191, "desorption": {"log10_prefactor_per_second_at_250_C": 18.0, "arrhenius_activation_energy_eV_at_250_C": {"r²SCAN+rVV10": 1.2, "rev-vdW-DF2": 0.91, "optB88-vdW": 1.11, "HSE06-D3(BJ)": 1.24, "ωB97M-V": 1.23}, "log10_rate_constant_per_second": {"r²SCAN+rVV10": [3.6, 6.4, 8.3, 9.6], "rev-vdW-DF2": [7.2, 9.3, 10.7, 11.6], "optB88-vdW": [4.8, 7.3, 9.0, 10.2], "HSE06-D3(BJ)": [3.2, 6.1, 8.0, 9.3], "ωB97M-V": [3.4, 6.2, 8.1, 9.4], "spread": [4.0, 3.2, 2.7, 2.3]}}, "log10_share_of_sites_taken_if_it_did_not_react": {"r²SCAN+rVV10": [-0.1, -2.2, -4.0, -5.4], "rev-vdW-DF2": [-2.9, -5.0, -6.4, -7.4], "optB88-vdW": [-0.6, -3.1, -4.8, -6.0], "HSE06-D3(BJ)": [0.0, -1.8, -3.7, -5.1], "ωB97M-V": [0.0, -1.9, -3.8, -5.2], "spread": [2.9, 3.2, 2.7, 2.3]}}, "reactions": [{"equation": "O–H* + InMe₃ → O–InMe₂* + CH₄", "vibrations": "calculated and estimated", "over_its_transition_state_from_the_bound_molecule": {"log10_prefactor_per_second_at_250_C": 13.0, "arrhenius_activation_energy_eV_at_250_C": {"r²SCAN+rVV10": 0.27, "rev-vdW-DF2": 0.23, "optB88-vdW": 0.24, "HSE06-D3(BJ)": 0.42, "ωB97M-V": 0.46}, "log10_rate_constant_per_second": {"r²SCAN+rVV10": [9.8, 10.4, 10.8, 11.1], "rev-vdW-DF2": [10.3, 10.8, 11.2, 11.4], "optB88-vdW": [10.2, 10.7, 11.1, 11.3], "HSE06-D3(BJ)": [8.0, 9.0, 9.6, 10.1], "ωB97M-V": [7.5, 8.5, 9.3, 9.8], "spread": [2.8, 2.3, 1.9, 1.6]}}, "log10_reverse_rate_constant_per_second": {"r²SCAN+rVV10": [-6.6, -2.8, -0.2, 1.6], "rev-vdW-DF2": [-6.0, -2.3, 0.2, 2.0], "optB88-vdW": [-7.1, -3.2, -0.6, 1.3], "HSE06-D3(BJ)": [-7.4, -3.4, -0.8, 1.2], "ωB97M-V": [-8.0, -4.0, -1.2, 0.8], "spread": [2.0, 1.7, 1.4, 1.2]}, "desorption_of_its_by_product": {"log10_prefactor_per_second_at_250_C": 14.7, "arrhenius_activation_energy_eV_at_250_C": {"r²SCAN+rVV10": 0.2, "optB88-vdW": 0.25, "HSE06-D3(BJ)": 0.23, "ωB97M-V": 0.21}, "log10_rate_constant_per_second": {"r²SCAN+rVV10": [12.3, 12.7, 13.1, "at once"], "rev-vdW-DF2": [12.6, "at once", "at once", "at once"], "optB88-vdW": [11.7, 12.3, 12.7, 12.9], "HSE06-D3(BJ)": [12.0, 12.5, 12.9, 13.1], "ωB97M-V": [12.2, 12.6, 13.0, "at once"], "spread": [0.9, null, null, null]}}, "log10_chance_that_a_colliding_molecule_reacts_before_it_leaves": {"r²SCAN+rVV10": [0.0, 0.0, 0.0, 0.0], "rev-vdW-DF2": [0.0, 0.0, -0.1, -0.4], "optB88-vdW": [0.0, 0.0, 0.0, 0.0], "HSE06-D3(BJ)": [0.0, 0.0, 0.0, -0.1], "ωB97M-V": [0.0, 0.0, 0.0, -0.2], "spread": [0.0, 0.0, 0.1, 0.4]}, "log10_rate_per_site_per_second_if_it_were_the_only_reaction": {"r²SCAN+rVV10": [4.3, 4.3, 4.2, 4.2], "rev-vdW-DF2": [4.3, 4.2, 4.1, 3.8], "optB88-vdW": [4.3, 4.3, 4.2, 4.2], "HSE06-D3(BJ)": [4.3, 4.3, 4.2, 4.1], "ωB97M-V": [4.3, 4.3, 4.2, 4.0], "spread": [0.0, 0.1, 0.1, 0.4]}}, {"equation": "InMe₃ → InC₂H₆* + CH₃*", "note": "By r²SCAN+rVV10 at 150 °C its product mostly falls back, so its rate rests on the assumed further step, and would be higher if that is quicker.", "vibrations": "calculated", "over_its_transition_state_from_the_bound_molecule": {"log10_prefactor_per_second_at_250_C": 12.0, "log10_rate_constant_per_second": {"r²SCAN+rVV10": [7.9, 8.7, 9.2, 9.6], "rev-vdW-DF2": [8.4, 9.1, 9.5, 9.9], "optB88-vdW": [8.0, 8.8, 9.3, 9.6], "HSE06-D3(BJ)": [7.0, 8.0, 8.6, 9.1], "ωB97M-V": [7.2, 8.1, 8.7, 9.2], "spread": [1.4, 1.1, 0.9, 0.8]}}, "log10_rate_per_site_per_second_if_it_were_the_only_reaction": {"r²SCAN+rVV10": [0.3, -2.1, -4.2, -5.8], "rev-vdW-DF2": [-2.4, -4.9, -6.6, -7.8], "optB88-vdW": [0.1, -2.8, -4.8, -6.2], "HSE06-D3(BJ)": [-1.1, -3.0, -5.0, -6.4], "ωB97M-V": [0.5, -1.8, -4.0, -5.5], "spread": [2.9, 3.1, 2.6, 2.3]}}, {"equation": "InMe₃ → InMe₂* + Me*", "note": "By r²SCAN+rVV10 at 150 °C its product mostly falls back, so its rate rests on the assumed further step, and would be higher if that is quicker.", "vibrations": "calculated and estimated", "over_its_transition_state_from_the_bound_molecule": {"log10_prefactor_per_second_at_250_C": 12.0, "log10_rate_constant_per_second": {"r²SCAN+rVV10": [7.9, 8.7, 9.3, 9.6], "rev-vdW-DF2": [8.4, 9.1, 9.6, 9.9], "optB88-vdW": [8.1, 8.8, 9.3, 9.7], "HSE06-D3(BJ)": [7.1, 8.0, 8.7, 9.1], "ωB97M-V": [7.3, 8.2, 8.8, 9.2], "spread": [1.3, 1.1, 0.9, 0.8]}}, "log10_rate_per_site_per_second_if_it_were_the_only_reaction": {"r²SCAN+rVV10": [0.3, -2.1, -4.2, -5.8], "rev-vdW-DF2": [-2.4, -4.9, -6.6, -7.8], "optB88-vdW": [0.1, -2.8, -4.8, -6.2], "HSE06-D3(BJ)": [-1.1, -3.0, -5.0, -6.4], "ωB97M-V": [0.5, -1.8, -4.0, -5.5], "spread": [2.9, 3.1, 2.6, 2.3]}}]}, "notes_on_the_results": {"doubts": ["One of the face's protons moved to, or well towards, another atom under the bound molecule. The binding includes that, and no barrier to it was searched for."]}, "run_times": ["placing of the adsorbate's starts, by geometry alone: 4 s on 4 vCPUs (AMD EPYC).", "relaxations with a learned potential, and not DFT, 2 runs (124 atoms): 1 to 49 s each on one shared H100.", "anneals by molecular dynamics, and relaxations with a learned potential, and not DFT, 4 runs (119 to 124 atoms): 43 to 63 s each on one shared H100.", "search for poses with the learned potential PET-MAD-S 1.6.0 and D3 (124 atoms): 2,037 s on 16 vCPUs (AMD EPYC).", "r²SCAN+rVV10 relaxation, with the learned potential PET-MAD choosing the steps, 14 runs (111 to 124 atoms): 35 to 334 s each on 16 vCPUs (AMD EPYC, Intel Xeon).", "r²SCAN+rVV10 single point, with a search for lower electronic states, 20 runs (111 to 124 atoms): 39 to 191 s each on 16 vCPUs (AMD EPYC, Intel Xeon).", "r²SCAN+rVV10 relaxation of a molecule in the DFT code, with the learned potential PET-MAD choosing the steps, 2 runs (5 to 13 atoms): 15 to 23 s each on 8 vCPUs (AMD EPYC).", "r²SCAN+rVV10 single point of a molecule in the DFT code, with a search for lower electronic states, 2 runs (5 to 13 atoms): 12 to 43 s each on 8 vCPUs (AMD EPYC, Intel Xeon).", "search for the step's paths with the learned potential PET-MAD and D3(BJ), 2 runs (124 atoms): 5,113 to 7,011 s each on 16 vCPUs (AMD EPYC).", "first guesses at the step's saddles with the learned potential PET-MAD and D3(BJ), 2 runs (124 atoms): 535 to 590 s each on 16 vCPUs (AMD EPYC).", "searches for saddles and their ends with a learned potential, and not DFT, 6 runs (124 atoms): 15 to 160 s each on one shared H100.", "turning groups about their bonds, with no energies, 2 runs: 3 s each on 4 vCPUs (Intel Xeon).", "checks of the proposed structures with the learned potential PET-MAD and D3(BJ), 2 runs (124 atoms): 416 to 469 s each on 8 vCPUs (AMD EPYC).", "r²SCAN+rVV10 search for saddles and their ends in the DFT code, with the learned potential PET-MAD choosing the steps, 3 runs (124 atoms): 447 to 2,591 s each on 32 vCPUs (AMD EPYC, Intel Xeon).", "rev-vdW-DF2 single point, with a search for lower electronic states, 4 runs (111 to 124 atoms): 29 to 145 s each on 16 vCPUs (AMD EPYC, Intel Xeon).", "optB88-vdW single point, with a search for lower electronic states, 4 runs (111 to 124 atoms): 43 to 76 s each on 16 vCPUs (AMD EPYC, Intel Xeon).", "HSE06-D3(BJ) single point, with a search for lower electronic states, 3 runs (124 atoms): 164 to 535 s each on 16 vCPUs (AMD EPYC, Intel Xeon).", "ωB97M-V single point, with a search for lower electronic states, 3 runs (124 atoms): 494 to 1,601 s each on 16 vCPUs (AMD EPYC, Intel Xeon).", "rev-vdW-DF2 single point of a molecule in the DFT code, with a search for lower electronic states, 2 runs (5 to 13 atoms): 22 to 53 s each on 8 vCPUs (AMD EPYC, Intel Xeon).", "optB88-vdW single point of a molecule in the DFT code, with a search for lower electronic states, 2 runs (5 to 13 atoms): 29 to 53 s each on 8 vCPUs (AMD EPYC, Intel Xeon).", "HSE06-D3(BJ) single point of a molecule in the DFT code, with a search for lower electronic states, 2 runs (5 to 13 atoms): 38 to 44 s each on 8 vCPUs (AMD EPYC, Intel Xeon).", "ωB97M-V single point of a molecule in the DFT code, with a search for lower electronic states, 2 runs (5 to 13 atoms): 67 to 103 s each on 8 vCPUs (AMD EPYC, Intel Xeon).", "HSE06-D3(BJ) single point, with a search for lower electronic states (111 atoms): 15 s on one H200.", "ωB97M-V single point, with a search for lower electronic states (111 atoms): 27 s on one H200.", "rev-vdW-DF2 single points on 4 structures in the DFT code, with a search for lower electronic states, 2 runs (124 atoms): 140 to 153 s each on 16 vCPUs (AMD EPYC).", "optB88-vdW single points on 4 structures in the DFT code, with a search for lower electronic states, 2 runs (124 atoms): 236 to 328 s each on 16 vCPUs (Intel Xeon).", "HSE06-D3(BJ) single points on 4 structures in the DFT code, with a search for lower electronic states, 2 runs (124 atoms): 546 to 650 s each on 16 vCPUs (AMD EPYC).", "ωB97M-V single points on 4 structures in the DFT code, with a search for lower electronic states, 2 runs (124 atoms): 1,473 to 3,899 s each on 16 vCPUs (AMD EPYC, Intel Xeon).", "rev-vdW-DF2 single points on 3 structures in the DFT code, with a search for lower electronic states (124 atoms): 437 s on 16 vCPUs (Intel Xeon).", "optB88-vdW single points on 3 structures in the DFT code, with a search for lower electronic states (124 atoms): 365 s on 16 vCPUs (Intel Xeon).", "HSE06-D3(BJ) single points on 3 structures in the DFT code, with a search for lower electronic states (124 atoms): 1,050 s on 16 vCPUs (Intel Xeon).", "ωB97M-V single points on 3 structures in the DFT code, with a search for lower electronic states (124 atoms): 3,988 s on 16 vCPUs (Intel Xeon).", "r²SCAN+rVV10 force constants by finite differences in the DFT code, 14 runs (111 to 124 atoms): 243 to 5,902 s each on 16 vCPUs (AMD EPYC, Intel Xeon).", "r²SCAN+rVV10 force constants by finite differences in the DFT code (13 atoms): 1,206 s on 8 vCPUs (Intel Xeon)."]}